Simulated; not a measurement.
{"formula": "RbAuBr2Cl", "space_group": "C2/m", "property": "spin–orbit splittings at the band edges", "method": {"name": "r²SCAN with spin–orbit coupling", "program": "dft", "known_error": "In our tests on 11 semiconductors with no atom heavier than tellurium, r²SCAN's split-off energies were typically 5% under the measured ones (in Carrier and Wei, arXiv:cond-mat/0403409), while its gaps are usually too narrow, and its spin splittings have had only one test against measurement (Sakano et al., arXiv:1205.3005)."}, "notes": ["The bands, and so the gap, were made self-consistent with spin–orbit coupling, with no atom moved.", "The crystal has an inversion, which with time reversal keeps every level twofold, so no band's spins are split.", "Coordinates of k are in the reciprocal axes of the conventional cell."], "caution": "The crystal's structure or ground state is in some doubt; see the notes after the results.", "values": {"r²SCAN_gap_without_the_coupling_eV": 0.36, "r²SCAN_gap_with_the_coupling_eV": 0.29, "valence_top_at": "near k = (0.5, 0, −0.42)", "conduction_bottom_at": "near k = (0, 0.5, 0)", "valence_spin_splitting_meV": 0, "valence_spin_splitting_coefficient_α_eV_Å": 0, "conduction_spin_splitting_meV": 0, "conduction_spin_splitting_coefficient_α_eV_Å": 0}, "structure": {"cell": {"a": 12.599, "b": 7.309, "c": 7.975, "beta": 122.92}, "sites": [["Rb", "4i", 0.2449, 0, 0.7624], ["Au", "2a", 0, 0, 0], ["Au", "2d", 0, 0.5, 0.5], ["Br", "8j", 0.029, 0.2613, 0.3059], ["Cl", "4i", 0.2169, 0, 0.1531]], "relaxed_in": "r²SCAN+rVV10", "starting_structure": "a calculated one, made by putting other elements into a structure from the Materials Project or the Crystallography Open Database and relaxing it with the learned potential PET-OMat"}, "ground_state": {"method": "r²SCAN+rVV10", "program": "dft", "energy_above_hull_meV_per_atom": 0, "magnetic_order": "none"}, "notes_on_the_results": {"notes": ["Without the coupling, neither edge is a threefold level that lies clear of the other bands, so no split-off energy is given.", "The remaining notes are on the crystal's structure and ground state.", "In r²SCAN+rVV10, a gap as narrow as this crystal's is often half the real one, or less."]}, "run_times": {"this_property": ["r²SCAN single point, 2 runs (10 atoms): 9 s (36 k-points) and 21 s (5×5×5 k-mesh) on 4 vCPUs (Intel Xeon).", "r²SCAN single point with band energies (10 atoms, 72 k-points, bands at 116 k-points): 10 s on 16 vCPUs (Intel Xeon).", "r²SCAN single point with band energies, 2 runs (10 atoms, 72 k-points): 21 s (bands at 34 k-points) and 24 s (bands at 15 k-points) on 4 vCPUs (Intel Xeon).", "r²SCAN+SOC single point with band energies (10 atoms, 48 k-points, with a search for the band edges over many further k-points): 15 s on 16 vCPUs (Intel Xeon).", "Together these used 12 vCPU-minutes."]}}